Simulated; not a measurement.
{"formula": "ScPd3In2", "space_group": "P4/mmm", "property": "orbital make-up of the electronic states", "method": {"name": "r²SCAN, with Löwdin's projections of the states", "program": "our DFT code", "known_error": "In our tests on 61 crystals, our DFT code and VASP agreed within 0.05 eV on a centre and 1 point on a share nine times in ten, but another choice of orbitals often changes a share by 10 to 60% of itself, and typically moves a centre by 0.1 eV, or by 0.3 for an early metal's d and 0.7 for a metal's p."}, "notes": ["Our DFT code projects the states on free atoms' orbitals, made orthogonal by Löwdin's method, and our own script averages over energy, so counts and shares are approximate.", "A shell's centre is the mean energy of the middle 80% of its filled states, over all its element's atoms, and its marks are the means around their 10% and 90% points. Its count includes its share of the bonds, so a formally empty shell has one too.", "Energies are from the Fermi level, and states are counted down to −12 eV, or −17 for Sc 3d, In 5s and In 5p. A shell may have gaps between its marks, so its centre is a mean and needn't be a level. Weight in a distant band can pull a mark far out, and the centre too.", "Densities of states are of both spins, and are converged to about 5%, except beside narrow peaks and in dips. Those at the Fermi level are averaged over about 0.1 eV, so beside a steep edge they take in its tail.", "The rest of the states lies in shells that aren't named, such as most elements' outer s, or in no orbital, as between the atoms. Most metals' empty p shells aren't projected on, so their neighbours' counts and shares take in part of that weight.", "The d shell of Sc is wide enough to take in part of the neighbours' states, so its weight in the filled states and at the Fermi level can be too high.", "These states are calculated without spin–orbit coupling, which would split In 5p."], "caution": "The crystal's structure or ground state is in some doubt; see the notes after the results.", "structure": {"cell": {"a": 3.324, "c": 9.552}, "sites": [["Sc", "1a", 0, 0, 0], ["Pd", "1d", 0.5, 0.5, 0.5], ["Pd", "2h", 0.5, 0.5, 0.1622], ["In", "2g", 0, 0, 0.3322]], "relaxed_in": "r²SCAN", "starting_structure": "a calculated one from the Alexandria database"}, "values": {"filled_shells": {"Sc 3d": {"electrons_per_atom": 1.7, "centre_eV": -2.51, "lower_mark_eV": -4.6, "upper_mark_eV": -0.3}, "Pd 4d": {"electrons_per_atom": 9.3, "centre_eV": -3.39, "lower_mark_eV": -4.6, "upper_mark_eV": -2.1}, "In 5s": {"electrons_per_atom": 1.1, "centre_eV": -6.43, "lower_mark_eV": -8.7, "upper_mark_eV": -1.6}, "In 5p": {"electrons_per_atom": 2.1, "centre_eV": -3.66, "lower_mark_eV": -7.3, "upper_mark_eV": -0.6}}, "states_at_the_fermi_level_per_eV_per_atom": 0.42, "mean_states_per_eV_per_atom_in_ranges_from_the_fermi_level": {"−1.5 to 0 eV": 0.44, "−0.3 to 0 eV": 0.48, "0 to 0.3 eV": 0.42, "0 to 1.5 eV": 0.46}, "shares_at_the_fermi_level_percent": {"In 5p": 28, "Pd 4d": 26, "Sc 3d": 23, "In 5s": 7, "the rest": 16}, "states_at_the_fermi_level_per_eV_per_atom_of_its_element": {"Sc 3d": 0.58, "Pd 4d": 0.22, "In 5s": 0.09, "In 5p": 0.36}}, "ground_state": {"method": "r²SCAN", "program": "our DFT code", "energy_above_hull_meV_per_atom": 64, "magnetic_order": "none"}, "notes_on_the_results": {"notes": ["Within 1.5 eV of the Fermi level the density of states, per eV and atom and averaged over about 0.1 eV, is highest (0.97) at the upper end of that range. Within 1.5 eV of the Fermi level it is lowest (0.24) at +0.55 eV.", "The remaining notes are on the crystal's structure and ground state.", "Another structure of this formula, one from Alexandria in space group P-3m1, lies 60 meV per atom below the crystal."]}, "run_times": {"this_property": ["Our DFT code, r²SCAN single point with density of states (6 atoms, 484 k-points, 2,800-point k-mesh for the density of states): 36 s on 4 vCPUs (AMD EPYC)."]}}